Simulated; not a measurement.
{"formula": "Tl2GeSe3", "space_group": "P-1", "property": "point defect", "of": {"defect": "Tl on Se's site", "site_is_one_of": [["Se", "2i", 0.2245, 0.9656, 0.4932], ["Se", "2i", 0.2357, 0.7755, 0.0794], ["Se", "2i", 0.4842, 0.6025, 0.7353]]}, "method": {"name": "r²SCAN+rVV10 supercell at one k-point, searched from several starting structures in PBEsol, corrected for its size, and set against HSE06's band edges", "program": "VASP 6.6.1, with our DFT code for the band edges and the permittivity, and pydefect 0.10.1 for the correction"}, "notes": ["Charges from +3 to −3 were calculated, in a supercell of 48 atoms whose images lie 11.2 Å apart. There, at one mean-value k-point, away from Γ, VASP relaxed 22 defect structures with PBEsol, and then, with r²SCAN+rVV10, the best at each charge that the defect held. A relaxation stops, often at its first step in the second functional, once it is predicted to gain under 4 meV more in the first or 8 meV in the second, and that gain is counted. One that runs out of steps may have up to 50 meV left. The size correction (after Kumagai and Oba) uses a static permittivity of 15 to 28 by axis.", "The remaining notes are on the crystal's structure and ground state.", "The gap in r²SCAN+rVV10 is typically 20 to 30% too narrow, by our tests."], "caution": "Some of these results are doubtful; see the notes after them.", "values": {"stable_charges": null, "transition_levels": null, "formation_energy_with_fermi_level_at_valence_band_top_eV": null, "formation_energy_with_fermi_level_in_mid_gap_eV": null}, "structure": {"cell": {"a": 6.893, "b": 6.885, "c": 8.728, "alpha": 91.09, "beta": 110.97, "gamma": 113.61}, "sites": [["Tl", "2i", 0.1126, 0.4422, 0.3322], ["Tl", "2i", 0.2503, 0.1778, 0.8938], ["Ge", "2i", 0.4318, 0.0483, 0.3126], ["Se", "2i", 0.2245, 0.9656, 0.4932], ["Se", "2i", 0.2357, 0.7755, 0.0794], ["Se", "2i", 0.4842, 0.6025, 0.7353]], "relaxed_in": "r²SCAN+rVV10", "starting_structure": "a calculated one from the Materials Project"}, "ground_state": {"method": "r²SCAN+rVV10", "program": "our DFT code", "energy_above_hull_meV_per_atom": 0, "magnetic_order": "none"}, "notes_on_the_results": {"notes": ["The band edges are HSE06's, by our DFT code, 1.6 eV apart. Aligned by the mean electrostatic potential, HSE06's valence-band top lies 0.14 eV below r²SCAN+rVV10's, and its conduction-band bottom 0.21 eV above r²SCAN+rVV10's, whose gap is 1.25 eV with the supercell's settings. These values leave out spin–orbit coupling, which narrows the ground state's gap by 0.04 eV. Unless it is said below, a deep level stays put while those edges move, so its depth changes by that edge's shift.", "The defect's levels aren't settled, since at a charge of −3 the whole cell rearranged. Started from the same rearrangement, the perfect supercell gains nothing that matters in PBEsol, so the rearrangement is the defect's own, and reaches too far for this cell.", "The study goes on without counting those runs of the defect, so none of the numbers below is settled. That leaves no calculated state at a charge of −3, though one there may be stable. It may lie far lower, so any formation energy below may be far too high, and any charge beyond those that were calculated is a guess. As the Fermi level rises through the gap, the defect's charge goes from +3 to +1, then −1. (+3/+1) lies 0.17 eV above the valence-band top and 1.42 eV below the conduction-band bottom. It takes more than one electron at once, but there the charge +2 lies 0.06 eV higher, so near that a negative U isn't shown. (+1/−1) lies 0.68 eV above the valence-band top and 0.91 eV below the conduction-band bottom. It takes more than one electron at once, but there the charge 0 lies 0.04 eV higher, so near that a negative U isn't shown.", "At a charge of −1, it has 2 Ge at 2.98 to 3.09 Å, 2 Se at 3.07 to 3.30 Å and 3 Tl at 3.15 to 3.25 Å, where Se had 2 Ge at 2.41 Å, and lies 1.5 Å off the site, and 2 Ge atoms have moved 0.6 to 0.7 Å off their sites. At a charge of +1, it has 2 Se at 3.08 to 3.28 Å, 2 Ge at 3.12 to 3.61 Å and 3 Tl at 3.16 to 3.31 Å, where Se had 2 Ge at 2.41 Å, and lies 1.5 Å off the site, and one Tl atom has moved 0.8 Å away from the defect's site. At a charge of +3, it has 3 Tl at 3.09 to 3.47 Å, 3 Se at 3.10 to 3.45 Å and 2 Ge at 3.17 to 3.53 Å, where Se had 2 Ge at 2.41 Å and 1 Tl at 3.52 Å, and lies 1.1 Å off the site.", "Formation energy, not settled: 1.82 eV with the Fermi level in mid-gap (0.91 eV at the valence-band top and 1.03 eV at the conduction-band bottom), under the conditions of growth that favour the defect most, with chemical potentials, counted from the elements at 0 K, of −0.55 eV for Tl and −0.46 eV for Se, in equilibrium with solid Tl₂Ge₂Se₅ from the Materials Project and solid Tl₃GeSe₃ (structure by analogy). Under the conditions that favour it least, it costs 0.61 eV more.", "At a charge of +1 the defect can capture an electron from the conduction-band bottom, which frees 0.87 eV. Its luminescence isn't settled, since its levels aren't, so these numbers are only for information. The atoms then move, by 13.8 amu^½ Å in mass-weighted distance, and give 0.81 eV to phonons, so the emission peaks at 0.07 eV. Of that relaxation, 0.10 eV is the correction for the cell's size, mostly for the ions' polarisation beyond it. The motion and its forces are only those within the cell. By the forces that set off that motion, the phonons' mean energy is 7 meV, and so the Huang–Rhys factor is 111. That makes the band 0.18 eV wide at half its height in the cold, and 0.48 eV at 300 K. The two states' parabolas cross 0.00 eV up, which is the classical barrier to capture without light. Any error in HSE06's gap passes into these energies. This capture is at the level (+1/0), 0.72 eV above the valence-band top and 0.87 eV below the conduction-band bottom. That isn't among the levels above, since the state at a charge of 0 misses being stable by 0.04 eV where it comes nearest. In that state, with one unpaired electron and 65% of the atoms' spin on one Ge, two Se and one Tl, it has 2 Se at 3.00 to 3.40 Å, 2 Ge at 3.02 Å and 3 Tl at 3.20 to 3.38 Å, where Se had 2 Ge at 2.41 Å and 1 Tl at 3.52 Å, and lies 1.3 Å off the site.", "At a charge of −3 at least one starting structure didn't settle, or rearranged the whole cell, and is left out. It didn't settle on every site, so a lower one may have been missed. That near the valence-band top, and at so high a charge, (+3/+1) may not lie in the gap at all, given the error of the correction for the cell's size.", "These further numbers aren't settled. A state at a charge of −3 isn't counted, since the whole cell rearranged. If it is counted, then by r²SCAN+rVV10's own states, at +3, +2, +1, 0, −1, −2 and −3, (−1/−3) lies 0.38 eV below the conduction-band bottom.", "No charge more positive than +3 was calculated, though it may reach one, so a level may be missing, and the formation energy too high. Only the nearest neighbours are listed, so longer bonds may be left out."], "on_the_method": {"known_error": "This sort of defect wasn't checked systematically, but donors' levels deeper than 0.1 eV were 0.4 eV from measured ones on average, and anion vacancies' 0.6 eV; formation energies were 0.5 eV off for Schottky and Frenkel pairs, nearly all in halides, and a like calculation of neutral oxygen vacancies was 0.8 eV off."}}, "run_times": {"this_property": ["Our DFT code, r²SCAN single point (12 atoms, 36 k-points): 15 s on 4 vCPUs (AMD EPYC).", "Our DFT code, r²SCAN single point (12 atoms, 120 k-points): 12 s on 16 vCPUs (AMD EPYC).", "Our DFT code, r²SCAN single point with band energies, 3 runs (12 atoms, 36 k-points): from 11 s (bands at 75 k-points) to 15 s (bands at 106 k-points) on 16 vCPUs (AMD EPYC), summing to 39 s.", "Our DFT code, HSE06 single point with band energies (12 atoms, 48 k-points, bands at 5 k-points): 2.6 min on 32 vCPUs (Intel Xeon).", "Our DFT code, r²SCAN single point with band energies (12 atoms, 60 k-points, bands at 4 k-points): 34 s on 4 vCPUs (Intel Xeon).", "Our DFT code, r²SCAN DFPT Γ-point phonons, permittivity and Born charges with their ground state (12 atoms, 80 k-points, 180-point k-mesh for the density and further k-points of its own for the field's response): 2.4 min on 16 vCPUs (AMD EPYC).", "Our DFT code, r²SCAN DFPT Γ-point phonons with their ground state (12 atoms, 280 k-points): 3.2 min on 16 vCPUs (AMD EPYC).", "pydefect, finite-size charge corrections, 26 runs: 1 to 4 s each on 4 vCPUs, summing to 60 s.", "Its runs, timed or not, include those on the perfect crystal, and any on an element, but not those behind its hull of competing phases."]}}